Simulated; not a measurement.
{"formula": "YAu3", "space_group": "P6_3/mmc", "property": "optical response and colour of a metal", "method": {"name": "r²SCAN", "program": "dft", "known_error": "In our tests on 21 metals, its reflectance near 633 nm missed the measured one by 4 percentage points in the median, but by 19 to 28 in copper, TiN and AuAl₂, and in an earlier test by 38 in VN."}, "notes": ["The spectrum is that of independent particles, without local fields or spin–orbit coupling. The free electrons' damping isn't calculated, but taken as 0.1 eV. The transitions between bands are smeared by 0.1 eV, and their lifetimes, which would smooth peaks and dips, are left out.", "A reflectance is a flat surface's at normal incidence, and the colour is that of its mirror reflection in daylight. They and ε are means over polarisations. The film is free-standing and has that mean ε, and the sunlight is AM1.5G. The sphere is far smaller than the wavelength, and a value for a range is a mean over photon energy.", "r²SCAN puts the filled d bands of Au too high, so any transitions from them begin too low, in a true metal by some tenths of an eV.", "The lowest plasmon is taken as the first energy at which ε₁ rises through zero with an ε₂ under 2, or under 5 if that zero is sharp. The strongest peak of energy loss can lie far higher. Over 8 eV ε₁ often grazes zero, so the plasmon can be many eV wide, and another zero could have counted. Its energy hasn't been tested against measurement."], "structure": {"cell": {"a": 6.227, "c": 4.779}, "sites": [["Y", "2c", "1/3", "2/3", 0.25], ["Au", "6h", 0.8402, 0.6804, 0.25]], "relaxed_in": "r²SCAN", "starting_structure": "a calculated one from the Alexandria database"}, "values": {"unscreened_plasma_energy_of_free_electrons_eV": 5.48, "least_unscreened_plasma_energy_over_polarisations_eV": 5.18, "polarisation_of_plasmon_and_onset": "none, as they are those of the mean ε", "lowest_plasmon_eV": 11.75, "interband_onset_eV": null, "reflectance_percent": {"450 nm": 41, "550 nm": 61, "633 nm": 73, "650 nm": 74}, "permittivity_at_633_nm": {"ε1": -12, "ε2": 9.8}, "interband_ε2": {"0.5 eV": 62, "0.75 eV": 75, "1 eV": 41, "1.25 eV": 30, "1.5 eV": 18, "2 eV": 8.9, "3 eV": 6.0, "5 eV": 8.3}, "plasmonic_quality_−ε1/ε2_at_633_nm": 1.3, "colour_CIELAB": {"L*": 84, "a*": 1, "b*": 19, "C*": 19}, "sunlight_absorbed_by_an_opaque_piece_percent": 31, "daylight_through_a_10_nm_film_percent": 42, "width_of_hyperbolic_range_eV": 0.0, "absorption_of_a_small_sphere_in_water_um2_per_um3": {"400 to 700 nm": 29, "700 to 1350 nm": 3.5}, "mean_interband_ε2_from_800_to_2500_nm": 44}, "ground_state": {"method": "r²SCAN", "program": "dft", "energy_above_hull_meV_per_atom": 36, "magnetic_order": "none"}, "notes_on_the_results": {"notes": ["The free electrons' plasma energy is 5.48 eV (5.6 across c and 5.2 along c). The mean ε₁ first rises through zero at 2.96 eV, but with an ε₂ of 6.1 that is too damped to count as a plasmon. The lowest zero that is sharp, or has little loss, is the plasmon at 11.75 eV. By axis, the lowest plasmons are: none under 8 eV (a zero at 3.76 eV is too damped) across c and 2.60 eV along c.", "Up to 8 eV, the mean ε₂ of the transitions between bands has local peaks of 8.9 at 3.5 eV and 8.6 at 5.3 eV. It is already over 1 at 0.3 eV, the lowest energy that is looked at, so no onset is given. A clear window, in which it stays under 1 just above the plasmon, is looked for only where the plasmon lies under 5 eV.", "At 633 nm, depending on the polarisation, it reflects 76% across c and 67% along c, a contrast of 8 points by the unrounded values.", "The absorption of a small sphere of it in water has no strong, clear peak between 0.5 and 5 eV. The sphere's plasmon needs ε₁ near −3.5 and a small ε₂.", "From 2.60 eV to 3.76 eV, ε₁ is negative for one polarisation and positive for another, and that is the widest of several such stretches. But to count as hyperbolic it has to be larger in size than ε₂ in both, and no such range is 0.05 eV wide. Within that stretch it comes nearest at 2.72 eV, where ε is −4.3 + 6.3i across c and 2.3 + 3.4i along c.", "The remaining notes are on the crystal's structure and ground state.", "The crystal lies 36 meV per atom above another structure of this formula, one from the Materials Project in space group Pmmn."]}, "run_times": {"this_property": ["r²SCAN single point with independent-particle optics (8 atoms, 441 k-points, 127 bands, k·p interpolation between the k-points): 2.0 min on 4 vCPUs (Intel Xeon)."]}}